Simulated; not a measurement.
{"formula": "NbCoAl2", "space_group": "P4/mmm", "property": "optical response and colour of a metal", "method": {"name": "r²SCAN", "program": "dft", "known_error": "In our tests on 21 metals, its reflectance near 633 nm missed the measured one by 4 percentage points in the median, but by 19 to 28 in copper, TiN and AuAl₂, and in an earlier test by 38 in VN."}, "notes": ["The spectrum is that of independent particles, without local fields or spin–orbit coupling. The free electrons' damping isn't calculated, but taken as 0.1 eV. The transitions between bands are smeared by 0.1 eV, and their lifetimes, which would smooth peaks and dips, are left out.", "A reflectance is a flat surface's at normal incidence, and the colour is that of its mirror reflection in daylight. They and ε are means over polarisations. The film is free-standing and has that mean ε, and the sunlight is AM1.5G. The sphere is far smaller than the wavelength, and a value for a range is a mean over photon energy. The dip is the lowest clear local minimum from 390 to 750 nm, and its place is only rough.", "These are the figures of the magnetic order that is given, and can change much with that order. The plasma energy and colour can be far off if the moments are false.", "The lowest plasmon is taken as the first energy at which ε₁ rises through zero with an ε₂ under 2, or under 5 if that zero is sharp. The strongest peak of energy loss can lie far higher. Over 8 eV ε₁ often grazes zero, so the plasmon can be many eV wide, and another zero could have counted. Its energy hasn't been tested against measurement.", "The remaining notes are on the crystal's structure and ground state.", "r²SCAN puts the magnetic metals Cr, Fe and Co too low in energy beside many of their compounds, so one that has been made can seem unstable, most of all where that element is among its competing phases.", "r²SCAN can give a metal moments that are too large, or that the real one lacks, and can choose the wrong order."], "values": {"unscreened_plasma_energy_of_free_electrons_eV": 4.31, "least_unscreened_plasma_energy_over_polarisations_eV": 2.69, "polarisation_of_plasmon_and_onset": "across c", "lowest_plasmon_eV": 19.03, "interband_onset_eV": null, "reflectance_percent": {"450 nm": 48, "550 nm": 49, "633 nm": 49, "650 nm": 49}, "permittivity_at_633_nm": {"ε1": 2.9, "ε2": 17}, "dip_in_reflectance": {"wavelength_nm": 460, "reflectance_percent": 48}, "interband_ε2": {"0.5 eV": 48, "0.75 eV": 46, "1 eV": 37, "1.25 eV": 26, "1.5 eV": 23, "2 eV": 18, "3 eV": 17, "5 eV": 8.2}, "colour_CIELAB": {"L*": 76, "a*": 1, "b*": 0, "C*": 1}, "sunlight_absorbed_by_an_opaque_piece_percent": 43, "daylight_through_a_10_nm_film_percent": 25, "width_of_hyperbolic_range_eV": 0.0, "absorption_of_a_small_sphere_in_water_um2_per_um3": {"400 to 700 nm": 14, "700 to 1350 nm": 5.8}, "mean_interband_ε2_from_800_to_2500_nm": 35}, "structure": {"cell": {"a": 2.867, "c": 6.814}, "sites": [["Nb", "1a", 0, 0, 0], ["Co", "1b", 0, 0, 0.5], ["Al", "2h", 0.5, 0.5, 0.2984]], "relaxed_in": "r²SCAN", "starting_structure": "a calculated one from the Alexandria database"}, "ground_state": {"method": "r²SCAN", "program": "dft", "energy_above_hull_meV_per_atom": 27, "magnetic_order": "antiferromagnetic"}, "notes_on_the_results": {"notes": ["The free electrons' plasma energy is 4.31 eV (4.9 across c and 2.7 along c). The plasmon is given for light polarised across c, where the crystal conducts best. That polarisation's ε₁ first rises through zero at 1.43 eV, but with an ε₂ of 26 that is too damped to count as a plasmon. The lowest zero that is sharp, or has little loss, is the plasmon at 19.03 eV.", "Up to 8 eV, the mean ε₂ of the transitions between bands has a local peak of 9.7 at 6.4 eV. For light polarised across c, the ε₂ of the transitions between bands is already over 1 at 0.3 eV, the lowest energy that is looked at, so no onset is given. A clear window, in which it stays under 1 just above the plasmon, is looked for only where the plasmon lies under 5 eV.", "At 633 nm, depending on the polarisation, it reflects 51% across c and 44% along c, a contrast of 7 points.", "The absorption of a small sphere of it in water has no strong, clear peak between 0.5 and 5 eV, but rises to 55 μm² per μm³ by 5 eV. The sphere's plasmon needs ε₁ near −3.5 and a small ε₂.", "From 2.91 eV to 3.81 eV, ε₁ is negative for one polarisation and positive for another, and that is the widest of several such stretches. But to count as hyperbolic it has to be larger in size than ε₂ in both, and no such range is 0.05 eV wide. Within that stretch it comes nearest at 3.13 eV, where ε is −2.3 + 14i across c and 2.6 + 16i along c."]}, "run_times": {"this_property": ["r²SCAN single point with independent-particle optics (8 atoms, 1,944 k-points, 972-point k-mesh for the optics, 94 bands, k·p interpolation between the k-points, spin-polarised): 59 s on 16 vCPUs (AMD EPYC)."]}}